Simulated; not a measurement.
{"formula": "Na2CdFeCl6", "space_group": "P1", "property": "relaxed structure and formation energy", "method": {"name": "r²SCAN+U (U = 2.5 eV on Fe)", "program": "dft", "known_error": "On oxides and halides with a U in our tests, it missed measured formation enthalpies by 0.03 eV per atom and volumes by 1% on average. Its competing phases and elements may have used any of our builds. Put on one zero, their energies agreed within 0.13 meV per atom in nine of ten, but about one magnetic run in fifty ended in another state."}, "notes": ["A learned potential took the relaxation's first steps, and DFT finished it. No distortion of lower symmetry was looked for, except any that an order of spins or orbitals brings, so the crystal may be unstable against one.", "The hull is built from a list of measured and predicted phases of these elements, in the same method. Most of those were relaxed by a learned potential and then loosely by DFT, which in a few left the potential's cell as it was.", "The energies of the metals with a U, and of O₂, F₂ and Cl₂, each have a shift that is fitted to measured formation enthalpies.", "A label such as Na1 counts that element's sites, in the structure's order.", "The formation energy is relative to bcc Na, hcp Cd, Fe's fitted energy and Cl₂'s fitted energy.", "Our list of phases has no other structure of this formula, so none was compared.", "Its gap is called direct or indirect in the zone of the magnetic cell, which is twice as large as the crystal's primitive cell and folds its bands.", "In our tests on five chlorides and bromides, the gap in r²SCAN with a U was up to 1.5 eV too narrow.", "r²SCAN+U can choose the wrong magnetic order, or give one to a crystal that really has none.", "With a U, an order of the d orbitals can distort a crystal far more than it really does."], "caution": "Some of these results are doubtful; see the notes after them.", "structure": {"cell": {"a": 6.704, "b": 6.748, "c": 7.054, "alpha": 61.84, "beta": 62, "gamma": 60.41}, "sites": [["Na", "1a", 0, 0, 0], ["Na", "1a", 0.4982, 0.4921, 0.5101], ["Cd", "1a", 0.2959, 0.2931, 0.1174], ["Fe", "1a", 0.7959, 0.7971, 0.6103], ["Cl", "1a", 0.0512, 0.6801, 0.8287], ["Cl", "1a", 0.1657, 0.5722, 0.3407], ["Cl", "1a", 0.4334, 0.0567, 0.8353], ["Cl", "1a", 0.5751, 0.9136, 0.3493], ["Cl", "1a", 0.674, 0.433, 0.8357], ["Cl", "1a", 0.9195, 0.1666, 0.3419]], "relaxed_in": "r²SCAN+U (U = 2.5 eV on Fe)", "before_relaxation": {"source": "a calculated one from the Alexandria database", "space_group": "R3", "cell": {"a": 6.803, "c": 17.773}, "sites": [["Na", "3a", 0, 0, 0], ["Na", "3a", 0, 0, 0.4962], ["Cd", "3a", 0, 0, 0.2054], ["Fe", "3a", 0, 0, 0.7029], ["Cl", "9b", 0.005, 0.3859, 0.442], ["Cl", "9b", 0.0591, 0.7011, 0.2805]]}}, "values": {"formation_energy_eV_per_atom": -1.58, "energy_above_hull_meV_per_atom": 29, "band_gap_eV": 3.12, "gap_is_direct": false, "least_direct_gap_eV": 3.16, "density_g_per_cm3": 3.05, "volume_Å3_per_atom": 23.27, "magnetic_order": "antiferromagnetic", "kind_of_order_is_decided_in_this_method": true, "net_moment_μB_per_formula_unit": 0.0, "dimensions_of_bonding": 3, "is_polar": true, "nearest_neighbours_Å": {"Fe–Cl": 2.43, "Cd–Cl": 2.58, "Na–Cl": 2.72}, "neighbours": {"Na1 and Na2": "6 Cl at 2.72 to 2.87 Å [NaCl₆ octahedron, angles 74 to 108°]", "Cd": "6 Cl at 2.58 to 2.75 Å [CdCl₆ octahedron, angles 85 to 96°]", "Fe": "6 Cl at 2.43 to 2.58 Å [FeCl₆ octahedron, angles 86 to 95°]", "Cl1, Cl2, Cl3, Cl4, Cl5 and Cl6": "1 Fe at 2.43 to 2.58 Å, 1 Cd at 2.58 to 2.75 Å and 2 Na at 2.72 to 2.87 Å"}, "shortest_distances_of_other_pairs_Å": {"Na–Cd": 3.59, "Na–Fe": 3.61}, "lowest_mixture_of_other_formulas": [{"formula": "Na6CdCl8", "space_group": "Fm-3m", "share_of_atoms": 0.5, "formation_energy_eV_per_atom": -1.947, "structure_is_from": "the Materials Project"}, {"formula": "FeCl2", "space_group": "C2/m", "share_of_atoms": 0.3, "formation_energy_eV_per_atom": -1.209, "structure_is_from": "the Materials Project"}, {"formula": "CdCl2", "space_group": "R-3m", "share_of_atoms": 0.2, "formation_energy_eV_per_atom": -1.362, "structure_is_from": "the Materials Project"}], "energy_above_that_mixture_meV_per_atom": 29}, "notes_on_the_results": {"notes": ["The crystal's relaxation began in space group R3 with 10 atoms in the primitive cell, and didn't keep that symmetry.", "Through its 6 Cl, Na1 shares a face with 1 Fe, edges with 3 Cd, and corners with 6 Na (Na–Cl–Na 120 to 124°) and 3 Fe. Through its 6 Cl, Na2 shares a face with 1 Cd, edges with 3 Fe, and corners with 6 Na (Na–Cl–Na 120 to 124°) and 3 Cd. Through its 6 Cl, Cd shares a face with 1 Na, edges with 3 Na, and corners with 3 Na and 6 Fe. Through its 6 Cl, Fe shares a face with 1 Na, edges with 3 Na, and corners with 3 Na and 6 Cd.", "Occupations of the d shells' natural orbitals, out of 1 for each spin, with U = 2.5 eV on Fe: Fe, majority 1.00 × 3, 0.99 × 2 and minority 0.99, 0.13, 0.08, 0.03 × 2.", "The electrons with a U may settle in several states, and this is the lowest that a search found in this cell. The orbitals with a U have less symmetry than the starting structure, and the atoms were free to follow."]}, "run_times": {"relaxation_and_ground_state": ["The learned potential PET-OMat, first guess at the structure, which DFT may not use (10 atoms): 12 s on 4 vCPUs (AMD EPYC).", "r²SCAN+U single point (10 atoms, 50 k-points, spin-polarised): 42 s on 4 vCPUs (Intel Xeon).", "r²SCAN+U search for the lowest filling of the orbitals, 3 runs (spin-polarised, light settings): from 2.8 min (10 atoms, 16 k-points) to 4.2 min (10 atoms, 12 k-points) on 4 vCPUs (Intel Xeon), summing to 11 min.", "r²SCAN+U single point, 19 runs: from 8 s (10 atoms, 3×3×3 k-mesh, light settings) to 96 s (10 atoms, 50 k-points, spin-polarised) on 4 vCPUs (Intel Xeon), summing to 22 min.", "r²SCAN+U single point, 8 runs (20 atoms, spin-polarised): from 28 s (18 k-points, light settings) to 2.5 min (105 k-points) on 16 vCPUs (Intel Xeon), summing to 6.4 min.", "r²SCAN+U relaxation, 5 runs (10 atoms, spin-polarised): from 65 s (50 k-points, 10 steps) to 2.9 min (210 k-points, 2 steps) on 16 vCPUs, summing to 10 min.", "r²SCAN+U single point with band energies, 2 runs (20 atoms, 105 k-points, spin-polarised): 3.1 min (bands at 89 k-points) and 4.0 min (bands at 30 k-points) on 16 vCPUs (Intel Xeon).", "Together these used 8.6 vCPU-hours."]}}